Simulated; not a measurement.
{"formula": "LaPt2", "space_group": "Fd-3m", "property": "surface energy and work function", "of": {"face": "(1 1 1)", "terminations": ["Pt, with La at 0.56 Å beneath it as cut", "La, with 3 Pt at 1.69 Å beneath it as cut"]}, "method": {"name": "r²SCAN on a slab", "program": "dft", "known_error": "In our r²SCAN tests, work functions were 0.2 eV too low on average and up to 0.7 (37 faces of 16 crystals), and five elements' mean surface energies within 21% of measurement; compounds' are untested."}, "notes": ["The surface stress is rough: in our test on one face of a metal, it went from 0.8 to 1.9 N/m with the mesh and the thickness.", "The cut breaks 34.0 La–Pt (3.24 Å), 11.3 La–La (3.39 Å) and 11.3 Pt–Pt (2.77 Å) bonds per nm², for the two new faces together.", "The slab's two sides differ, so its energy and stress are their means, and any pair of numbers is in the order of the terminations.", "The slab is bare and stoichiometric. A learned potential (PET-OMat) chose its cut and starting positions, from which r²SCAN relaxed it, with its middle held. A reconstruction may have been missed, and no other thickness was tried.", "The values leave out spin–orbit coupling."], "structure": {"origin_choice": 2, "cell": {"a": 7.823}, "sites": [["La", "8a", 0.125, 0.125, 0.125], ["Pt", "16d", 0.5, 0.5, 0.5]], "relaxed_in": "r²SCAN", "starting_structure": "a measured one from the Crystallography Open Database", "slab": {"atoms": 18, "thickness_A": 13.5, "surface_cell": {"a": 5.53, "b": 5.53, "gamma": 120.0}}}, "values": {"mean_surface_energy_J_per_m2": 1.47, "work_function_eV": [3.79, 2.19], "mean_tensile_surface_stress_averaged_over_directions_N_per_m": 3.1, "outer_atoms_move_out_from_slab_middle_A": [{"Pt": -0.11}, {"La": -0.24}]}, "ground_state": {"method": "r²SCAN", "program": "dft", "energy_above_hull_meV_per_atom": 10, "magnetic_order": "none"}, "notes_on_the_results": {"notes": ["Another cut of this face gives 1.33 J/m², as the mean of its two sides.", "Another cut of this face gives 1.4 J/m²."]}, "run_times": {"this_property": ["The learned potential PET-OMat, first guess at the structure, which DFT may not use (6 atoms): 14 s on 4 vCPUs (AMD EPYC).", "The learned potential PET-OMat, screening and relaxations of candidate slabs, 3 runs (at most 112 atoms): from 40 s (1 face) to 3.9 min (7 faces) on 16 vCPUs, summing to 5.8 min.", "r²SCAN relaxation in a fixed cell, 7 runs (cell with vacuum): from 20 s (18 atoms, 49 k-points, 5 steps) to 2.4 min (36 atoms, 28 k-points, 7 steps) on 16 vCPUs, summing to 11 min.", "r²SCAN single point, 9 runs: from 20 s (12 atoms, 833 k-points) to 1.8 min (36 atoms, 60 k-points, cell with vacuum) on 16 vCPUs (AMD EPYC), summing to 8.3 min.", "r²SCAN single point, 2 runs (6 atoms): 54 s (1,500 k-points) and 96 s (1,680 k-points) on 4 vCPUs (AMD EPYC).", "Together these used 6.8 vCPU-hours.", "These runs were for 7 cuts of its faces together."]}}